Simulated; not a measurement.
{"formula": "Nb2C", "space_group": "Pnma", "property": "dilute substitutional solute", "of": {"solute": "Mo"}, "method": {"name": "r²SCAN supercell, relaxed in a fixed cell and corrected for its strain", "program": "dft", "known_error": "In pure non-magnetic metals, plain r²SCAN missed 22 measured heats of solution by 0.13 eV on average and up to 0.5, 32 changes of volume by 0.6 Å³ and up to 3.8, with transition metals' the worst, and 18 bindings with a vacancy by 0.07 eV and up to 0.2, and all three heats at saturation were 0.3 to 0.7 eV too high; no compound was checked."}, "notes": ["One atom of Mo took the place of one of Nb or C in a supercell of 72 atoms that repeats every 10.0 Å, and the atoms were relaxed in the fixed cell. Each of three unlike sites was calculated.", "An element's sites are numbered in the order in which the structure lists them."], "structure": {"cell": {"a": 10.973, "b": 3.093, "c": 4.976}, "sites": [["Nb", "4c", 0.0461, 0.25, 0.246], ["Nb", "4c", 0.2033, 0.25, 0.7348], ["C", "4c", 0.3757, 0.25, 0.4902]], "relaxed_in": "r²SCAN", "starting_structure": "a calculated one from the Materials Project"}, "values": {"replaces": "Nb", "site": ["Nb", "4c", 0.2033, 0.25, 0.7348], "heat_of_solution_from_its_element_eV": 0.2, "chemical_potential_of_the_replaced_atom_for_that_heat_from_its_element_eV": -0.29, "heat_of_solution_at_saturation_eV": 0.23, "change_of_volume_Å3_per_solute_atom": -2.8}, "ground_state": {"method": "r²SCAN", "program": "dft", "energy_above_hull_meV_per_atom": 0, "magnetic_order": "none"}, "notes_on_the_results": {"notes": ["Its heat of solution on Nb2 is 0.20 eV, counted from bcc Mo (space group Im-3m). That is for the growth of the host that favours the solute most, with a chemical potential, counted from the element at 0 K, of −0.29 eV for Nb, in equilibrium with solid Nb₆C₅ from the Materials Project. The heat would be 0.33 eV on Nb1 and 4.75 eV on C, in the growth that favours each. So those differences needn't be site preferences. The Mo prefers the site of Nb2 to that of C by 5.14 eV where the host is grown poorest in Nb, and the site of Nb2 to that of C by 4.26 eV where it is poorest in C. At saturation the heat on Nb2 is 0.23 eV, with chemical potentials, counted from the elements at 0 K, of −0.02 eV for Mo and −0.29 eV for Nb, in equilibrium with solid Nb₆C₅ from the Materials Project and solid NbMo₂ from OQMD. That heat depends on how stable solid NbMo₂ really is, for which only a predicted structure was used. The higher the heat at saturation, the less dissolves.", "With the Mo on Nb2, relaxing moves the nearest atoms: 3 C by 0.04 Å inwards. The Mo ends 0.02 Å off the site, and as nearest neighbours has 3 C at 2.14 to 2.21 Å. By the cell's stress and the host's bulk modulus, each atom of Mo would shrink the crystal by 2.8 Å³, or 20% of a mean atom's volume. The Mo has next to no moment.", "On Nb1 the Mo would change the volume by −2.7 Å³, and has 3 C at 2.13 to 2.17 Å. On C it would change the volume by +13.8 Å³, ends 1.07 Å off the site, and has 3 Nb at 2.28 to 2.42 Å.", "No site between the atoms was calculated. Each cell was relaxed again after the Mo had been pushed 0.3 Å off its place, so that no symmetry could hold it. That gained no more than 0.02 eV. A lower form may still have been missed. Zero-point motion and the entropy of vibrations are left out."]}, "run_times": {"this_property": ["Choice of a supercell: 2 s on 16 vCPUs (Intel Xeon).", "r²SCAN single point, 9 runs: from 10 s (12 atoms, 864 k-points) to 2.9 min (72 atoms, 144 k-points) on 16 vCPUs (AMD EPYC), summing to 13 min.", "r²SCAN relaxation in a fixed cell, 9 runs (72 atoms, 3×3×3 k-mesh): from 50 s (4 steps) to 2.6 min (8 steps) on 16 vCPUs (AMD EPYC), summing to 14 min.", "Together these used 7.2 vCPU-hours.", "Its runs, timed or not, include those on the perfect crystal, but not any shared ones behind its elements' energies and its competing phases."]}}